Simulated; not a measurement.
{"formula": "HfAg2Zn3", "space_group": "P6/mmm", "property": "optical response and colour of a metal", "method": {"name": "r²SCAN", "program": "dft", "known_error": "In our tests on 21 metals, its reflectance near 633 nm missed the measured one by 4 percentage points in the median, but by 19 to 28 in copper, TiN and AuAl₂, and in an earlier test by 38 in VN."}, "notes": ["The spectrum is that of independent particles, without local fields or spin–orbit coupling. The free electrons' damping isn't calculated, but taken as 0.1 eV. The transitions between bands are smeared by 0.1 eV, and their lifetimes, which would smooth peaks and dips, are left out.", "A reflectance is a flat surface's at normal incidence, and the colour is that of its mirror reflection in daylight. They and ε are means over polarisations. The film is free-standing and has that mean ε, and the sunlight is AM1.5G. The sphere is far smaller than the wavelength, and a value for a range is a mean over photon energy.", "r²SCAN puts the filled d bands of Ag too high, so any transitions from them begin too low, in a true metal by some tenths of an eV.", "The lowest plasmon is taken as the first energy at which ε₁ rises through zero with an ε₂ under 2, or under 5 if that zero is sharp. The strongest peak of energy loss can lie far higher. Over 8 eV ε₁ often grazes zero, so the plasmon can be many eV wide, and another zero could have counted. Its energy hasn't been tested against measurement."], "structure": {"cell": {"a": 5.108, "c": 4.395}, "sites": [["Hf", "1a", 0, 0, 0], ["Ag", "2c", "1/3", "2/3", 0], ["Zn", "3g", 0.5, 0, 0.5]], "relaxed_in": "r²SCAN", "starting_structure": "a guess, made by putting other elements into a known structure and scaling its cell"}, "values": {"unscreened_plasma_energy_of_free_electrons_eV": 4.64, "least_unscreened_plasma_energy_over_polarisations_eV": 3.95, "polarisation_of_plasmon_and_onset": "along c", "lowest_plasmon_eV": 10.34, "interband_onset_eV": null, "reflectance_percent": {"450 nm": 49, "550 nm": 55, "633 nm": 62, "650 nm": 62}, "permittivity_at_633_nm": {"ε1": -7.3, "ε2": 19}, "interband_ε2": {"0.5 eV": 61, "0.75 eV": 67, "1 eV": 40, "1.25 eV": 27, "1.5 eV": 24, "2 eV": 17, "3 eV": 9.6, "5 eV": 7.7}, "plasmonic_quality_−ε1/ε2_at_633_nm": 0.39, "colour_CIELAB": {"L*": 79, "a*": 3, "b*": 8, "C*": 8}, "sunlight_absorbed_by_an_opaque_piece_percent": 38, "daylight_through_a_10_nm_film_percent": 29, "width_of_hyperbolic_range_eV": 0.0, "absorption_of_a_small_sphere_in_water_um2_per_um3": {"400 to 700 nm": 20, "700 to 1350 nm": 5.2}, "mean_interband_ε2_from_800_to_2500_nm": 45}, "ground_state": {"method": "r²SCAN", "program": "dft", "energy_above_hull_meV_per_atom": 150, "magnetic_order": "none"}, "notes_on_the_results": {"notes": ["The free electrons' plasma energy is 4.64 eV (3.9 across c and 5.8 along c). The plasmon is given for light polarised along c, where the crystal conducts best. That polarisation's ε₁ first rises through zero at 1.25 eV, but with an ε₂ of 15 that is too damped to count as a plasmon. The lowest zero that is sharp, or has little loss, is the plasmon at 10.34 eV.", "Up to 8 eV, the mean ε₂ of the transitions between bands has local peaks of 87 at 0.6 eV and 17 at 3.9 eV. For light polarised along c, the ε₂ of the transitions between bands is already over 1 at 0.3 eV, the lowest energy that is looked at, so no onset is given. A clear window, in which it stays under 1 just above the plasmon, is looked for only where the plasmon lies under 5 eV.", "At 633 nm, depending on the polarisation, it reflects 63% across c and 59% along c, a contrast of 4 points.", "Between 0.5 and 5 eV, a small sphere of it in water absorbs with its most prominent peak at 2.92 eV, where its cross-section for each volume is 30 μm² per μm³ and ε is −0.91 + 9.4i for the polarisation that absorbs most. By 5 eV that cross-section has risen further, to 62. The sphere's plasmon needs ε₁ near −3.5 and a small ε₂.", "From 1.26 eV to 1.53 eV, ε₁ is negative for one polarisation and positive for another, and that is the widest of several such stretches. But to count as hyperbolic it has to be larger in size than ε₂ in both, and no such range is 0.05 eV wide. Within that stretch it comes nearest at 1.36 eV, where ε is −17 + 32i across c and 4.2 + 20i along c."]}, "run_times": {"this_property": ["r²SCAN single point with independent-particle optics (6 atoms, 810 k-points, 87 bands, k·p interpolation between the k-points): 55 s on 4 vCPUs (AMD EPYC)."]}}